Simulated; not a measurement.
{"formula": "C2H5CuINS", "space_group": "P31c", "property": "surface energy and band edges", "of": {"face": "(1 0 -1 0)", "termination": "H, with H (out of CuHS) at 0.70 Å, C at 0.85 Å, H at 0.94 Å, H at 1.13 Å, half a plane of C2N2I2 at 2.14 Å, H at 2.88 Å, CuS (out of CuHS) at 3.59 Å, 2 H at 3.78 Å and NH at 4.57 Å beneath it as cut"}, "method": {"name": "r²SCAN+rVV10 on a slab", "program": "dft"}, "notes": ["The cut isn't flat, but goes round some atoms.", "The slab is bare and stoichiometric. A learned potential (PET-OMat) chose its cut and starting positions, from which r²SCAN+rVV10 relaxed it, with its middle held.", "The values leave out spin–orbit coupling.", "The remaining notes are on the crystal's structure and ground state.", "r²SCAN binds monovalent Cu in halides too weakly against divalent Cu and the metal, by 0.3 to 0.5 eV for each Cu atom in our tests against measurement. So it makes the real CuCl, CuBr and CuI unstable, and halides with less Cu too stable.", "r²SCAN+rVV10 puts Cu's and Ag's filled d levels too high, so such a compound's gap is typically 0.6 to 1.1 eV too narrow, and can close."], "caution": "Some of these results are doubtful; see the notes after them.", "values": {"surface_energy_J_per_m2": null, "ionisation_energy_eV": null, "electron_affinity_eV": null}, "structure": {"cell": {"a": 11.667, "c": 7.95}, "sites": [["N", "6c", 0.0101, 0.2534, 0], ["H", "6c", 0.0737, 0.2379, 0.4873], ["H", "6c", 0.099, 0.2605, -0.0255], ["H", "6c", 0.1181, 0.5596, 0.9544], ["H", "6c", 0.1425, 0.5293, 0.1647], ["H", "6c", 0.2114, 0.4795, 0.9989], ["Cu", "6c", 0.1421, 0.6833, 0.546], ["C", "6c", 0.0025, 0.3598, 1.0303], ["C", "6c", 0.1271, 0.4896, 1.0368], ["S", "6c", 0.1467, 0.4953, 0.5647], ["I", "6c", -0.0133, 0.698, 0.7875]], "relaxed_in": "r²SCAN+rVV10", "starting_structure": "a measured one from the Crystallography Open Database", "slab": {"atoms": 132, "thickness_A": 20.2, "surface_cell": {"a": 7.95, "b": 11.67, "gamma": 90.0}}}, "ground_state": {"method": "r²SCAN+rVV10", "program": "dft", "energy_above_hull_meV_per_atom": 144, "magnetic_order": "none"}, "notes_on_the_results": {"notes": ["More than 3.5 Å below the face, neighbouring atoms move 0.6 Å against each other as the slab relaxes, so it may no longer be a piece of this crystal. So its figures are unreliable, and none is given as a value.", "The cut breaks 2.2 Cu–I (2.70 Å) bonds per nm², besides 4.3 H···I (2.67 Å) hydrogen bonds, for the two new faces together.", "The remaining notes are on the crystal's structure and ground state.", "The crystal's relaxation moved far from the starting structure."], "on_the_method": {"known_error": "None applies, since it gives no value."}}, "run_times": {"this_property": ["The learned potential PET-OMat, first guess at the structure, which DFT may not use (66 atoms): 35 s on 4 vCPUs (AMD EPYC).", "The learned potential PET-OMat, screening and relaxations of candidate slabs, 10 runs: from 10 s (at most 128 atoms) to 17 min (at most 200 atoms, 1 face) on 16 vCPUs, summing to 63 min.", "r²SCAN+rVV10 single point, 20 runs: from 15 s (66 atoms, 16 k-points) to 6.8 min (198 atoms, 20 k-points, cell with vacuum) on 16 vCPUs, summing to 43 min.", "r²SCAN+rVV10 single point (330 atoms, 15 k-points, cell with vacuum): 15 min on 32 vCPUs (Intel Xeon).", "r²SCAN+rVV10 relaxation in a fixed cell, 4 runs (cell with vacuum): from 74 s (132 atoms, 3 k-points, 12 steps) to 6.2 min (132 atoms, 3 k-points, 26 steps) on 16 vCPUs, summing to 16 min.", "r²SCAN+rVV10 single point with band energies, 2 runs: 16 s (66 atoms, 12 k-points, bands at 1 k-point) and 4.0 min (198 atoms, 3 k-points, bands at 10 k-points, cell with vacuum) on 16 vCPUs (Intel Xeon).", "HSE06 single point (66 atoms, 12 k-points): 48 s on 32 vCPUs (AMD EPYC).", "HSE06 single point (132 atoms, 2 k-points, cell with vacuum): 5.5 min on 16 vCPUs (Intel Xeon).", "Together these used 44 vCPU-hours.", "These runs were for 6 cuts of its faces together."]}}